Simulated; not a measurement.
{"formula": "Sc5CoRh2", "space_group": "Pbam", "property": "magnetic ground state among collinear orders", "method": {"name": "r²SCAN", "program": "dft", "known_error": "On metals of V to Ni other than oxides and halides in our tests, it told rightly whether a magnet has a net moment or is an antiferromagnet in 82 of 96, made strong magnets' net moments 14% too large on average, and gave moments to 13 of 22 that have no magnetic order. Its competing phases and elements may have used any of our builds. Put on one zero, their energies agreed within 0.13 meV per atom in nine of ten, but about one magnetic run in fifty ended in another state."}, "notes": ["The moments are spins alone, and a site's is that within a sphere whose radius is about 0.4 of its atom's shortest bond.", "A label such as Sc2 counts that element's sites, in the structure's order.", "r²SCAN puts the magnetic metals Cr, Fe and Co too low in energy beside many of their compounds, so one that has been made can seem unstable, most of all where that element is among its competing phases.", "Plain r²SCAN's moments in the antiferromagnetic metals that we tested were about right where the measured ones are large, but 1 to 2 μB too high where those are about 2 μB or less. Plain r²SCAN also gives moments, small or large, to many metals that have no magnetic order."], "caution": "Some of these results are doubtful; see the notes after them.", "structure": {"cell": {"a": 5.786, "b": 11.095, "c": 4.493}, "sites": [["Sc", "2a", 0, 0, 0], ["Sc", "4g", 0.1518, 0.2833, 0], ["Sc", "4h", 0.1678, 0.612, 0.5], ["Co", "2c", 0, 0.5, 0], ["Rh", "4h", 0.1644, 0.8798, 0.5]], "relaxed_in": "r²SCAN", "starting_structure": "a calculated one from the Alexandria database"}, "values": {"magnetic_order": "antiferromagnetic", "kind_of_order_is_decided_in_this_method": false, "net_moment_μB_per_formula_unit": 0.0, "site_moments_μB": {"Sc2": [0.09, -0.09, 0.0], "Co": [1.0, -1.0]}, "list_of_orders": [{"order": "the ground state's order (spins opposed in all of the Co–Co pairs at 4.50 Å, all at 5.78 Å and half at 6.25 Å)", "energy_meV_per_magnetic_atom": -4.6}, {"order": "spins opposed in all of the Co–Co pairs at 4.50 Å, none at 5.78 Å and all at 6.25 Å", "energy_meV_per_magnetic_atom": -3.1}, {"order": "parallel spins on Co", "energy_meV_per_magnetic_atom": 0}, {"order": "spins opposed in none of the Co–Co pairs at 4.50 Å, all at 5.78 Å and half at 6.25 Å", "energy_meV_per_magnetic_atom": 0.2}]}, "ground_state": {"method": "r²SCAN", "program": "dft", "energy_above_hull_meV_per_atom": 38}, "notes_on_the_results": {"notes": ["By their coarse meshes of k-points, the list's energies can be several meV off.", "The magnetic order is undecided, since the lowest states are too close to rank with confidence. The values are for one of them. Spins are opposed in all of the Co–Co pairs at 4.49 Å and in all at 5.79 Å. The spins form (101) layers 1.8 Å apart, two up and two down.", "This is the lowest state found from nine collinear starts. The list's distances and energies, per Co, are from rougher runs with fewer k-points, on the structure relaxed from parallel spins. With the two compared states relaxed and with the full k-points, this state lies 3.1 meV per Co below the state whose large Co spins are parallel. The list leaves out further states, from +0.7 up."]}}